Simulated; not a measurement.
{"formula": "AgBi2Se3Cl", "space_group": "P2_1/m", "property": "point defect", "of": {"defect": "Sn on Bi's site", "site": ["Bi", "2e", 0.1912, 0.25, 0.9329]}, "method": {"name": "HSE06 supercell at one k-point, with the atoms held where r²SCAN+rVV10 left them after a search in PBEsol, and corrected for its size", "program": "VASP 6.6.1, with our DFT code for the band gap and the permittivities, and pydefect 0.10.1 for the correction"}, "notes": ["Only the nearest neighbours are listed, so longer bonds may be left out.", "The remaining notes are on the crystal's structure and ground state.", "r²SCAN+rVV10 puts Cu's and Ag's filled d levels too high, so such a compound's gap is typically 0.6 to 1.1 eV too narrow, and can close.", "With spin–orbit coupling a gap in r²SCAN+rVV10 is usually too narrow, so it needn't be nearer the real one than the gap without."], "caution": "Some of these results are doubtful; see the notes after them.", "values": {"host_band_gap_eV": 1.1, "stable_charges": [1, -1], "transition_levels": [{"charges": "+1/-1", "above_valence_band_eV": 0.49, "below_conduction_band_eV": 0.61}]}, "structure": {"cell": {"a": 8.025, "b": 4.105, "c": 11.145, "beta": 104.13}, "sites": [["Ag", "2e", 0.0488, 0.25, 0.4136], ["Bi", "2e", 0.1912, 0.25, 0.9329], ["Bi", "2e", 0.5334, 0.25, 0.3425], ["Se", "2e", 0.0458, 0.25, 0.151], ["Se", "2e", 0.2024, 0.25, 0.6649], ["Se", "2e", 0.69, 0.25, 0.5884], ["Cl", "2e", 0.5948, 0.25, 0.9021]], "relaxed_in": "r²SCAN+rVV10", "starting_structure": "a measured one from the Crystallography Open Database"}, "ground_state": {"method": "r²SCAN+rVV10", "program": "our DFT code", "energy_above_hull_meV_per_atom": 0, "magnetic_order": "none"}, "notes_on_the_results": {"notes": ["Charges from +1 to −1 were calculated, in a supercell of 56 atoms whose images lie 11.5 Å apart. There, at one mean-value k-point, away from Γ, VASP relaxed ten defect structures with PBEsol, and then, with r²SCAN+rVV10, the best at each charge that the defect held. A relaxation stops, often at its first step in the second functional, once it is predicted to gain under 4 meV more in the first or 8 meV in the second, and that gain is counted. One that runs out of steps may have up to 50 meV left. The size correction (after Kumagai and Oba) uses a static permittivity of 21 to 115 by axis. Of two sites it is on the one that is lowest at a charge of −1, by 0.03 eV in PBEsol. Its other charges were started only there, and on another site its levels may differ.", "VASP then ran HSE06 on three of the defect's structures and on the perfect cell, with the atoms held. Those are the states that were stable in r²SCAN or might become so, and the hybrid hasn't tested any other charge. The valence-band top is the perfect cell's highest level, moved by r²SCAN's step from its k-point to the true top, and the gap of 1.1 eV is HSE06's by our DFT code. These values leave out spin–orbit coupling, which narrows the ground state's gap by 0.23 eV.", "As the Fermi level rises through the gap, the defect's charge goes from +1 to −1. (+1/−1) lies 0.49 eV above the valence-band top and 0.61 eV below the conduction-band bottom. It takes more than one electron at once (negative U), and there the charge 0 lies 0.23 eV higher.", "Counting from the valence-band top, the study from r²SCAN+rVV10's energies, in the same gap, has (+1/−1) at 0.46 eV.", "At a charge of −1, it has 4 Se at 2.85 to 3.06 Å and 3 Cl at 3.05 to 3.37 Å, where Bi had 4 Se at 2.80 to 3.01 Å and 3 Cl at 3.00 to 3.34 Å. At a charge of +1, it has 2 Cl at 2.59 to 2.64 Å and 4 Se at 2.68 to 2.75 Å, where Bi had 4 Se at 2.80 to 3.01 Å and 3 Cl at 3.00 to 3.34 Å (of which 1 Cl is now 3.99 Å away), and lies 0.3 Å off the site."], "on_the_method": {"known_error": "Twenty donors' levels were 0.13 eV from measured ones on average, but the eight deeper than 0.1 eV were 0.3 off and the worst 1.2."}}, "run_times": {"this_property": ["Our DFT code, r²SCAN single point (14 atoms, 30 k-points): 15 s on 4 vCPUs (AMD EPYC).", "Our DFT code, r²SCAN single point (14 atoms, 120 k-points): 10 s on 16 vCPUs (AMD EPYC).", "Our DFT code, r²SCAN single point with band energies, 2 runs (14 atoms, 70 k-points): 16 s (bands at 79 k-points) and 20 s (bands at 134 k-points) on 16 vCPUs (AMD EPYC).", "Our DFT code, r²SCAN single point with band energies, 3 runs (14 atoms, 70 k-points): from 20 s (bands at 5 k-points) to 22 s (bands at 10 k-points) on 4 vCPUs (AMD EPYC), summing to 63 s.", "Our DFT code, HSE06 single point with band energies (14 atoms, 48 k-points, bands at 6 k-points): 5.1 min on 16 vCPUs (AMD EPYC).", "Our DFT code, HSE06 single point (14 atoms, 48 k-points): 3.6 min on 16 vCPUs (AMD EPYC).", "Our DFT code, r²SCAN single point with band energies (14 atoms, 70 k-points, bands at 4 k-points): 19 s on 4 vCPUs (AMD EPYC).", "Our DFT code, r²SCAN DFPT Γ-point phonons, permittivity and Born charges with their ground state (14 atoms, 70 k-points, 270-point k-mesh for the density and further k-points of its own for the field's response): 5.3 min on 16 vCPUs (AMD EPYC).", "Our DFT code, r²SCAN DFPT Γ-point phonons with their ground state (14 atoms, 240 k-points): 2.6 min on 16 vCPUs (AMD EPYC).", "pydefect, finite-size charge corrections, 11 runs: 2 to 4 s each on 4 vCPUs, summing to 31 s.", "Its runs, timed or not, include those on the perfect crystal, and the semilocal search for the defect's structures."]}}